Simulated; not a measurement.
{"material": "monolayer PdSe₂ on Ru(10-10)", "family": "contacts to monolayer semiconductors", "design": {"channel": "PdSe2", "contact": "Ru", "face": "(10-10)"}, "system": "monolayer PdSe₂ on Ru(10-10)", "channel": "PdSe₂", "contact": "Ru", "contact_structure": "hcp", "contact_face": "(10-10)", "method": "One unstrained sheet on a slab of the contact, relaxed in r²SCAN+rVV10 by our DFT code, with 0.1 eV of Gaussian smearing, from a structure that the learned potential PET-MAD had chosen and relaxed. The free sheet's HSE06 band edges, with spin–orbit shifts from r²SCAN in VASP, are placed by the electrostatic potential at the sheet's innermost atoms. The values are the cells' weighted mean.", "check_against_measurements": {"summary": "Against published spectra of 18 monolayers on clean conductors (such as those of Bruix et al.), hole barriers were 0.20 eV off (root mean square, and 0.64 at worst), and the change from one channel to another 0.13 eV off, while three monolayer transistors' electron barriers (Xing et al. and Liu et al.) were 0.16 to 0.63 eV under the calculated ones. The change from one contact to another is much less sure: in those spectra it was 0.23 eV off, no better than predicting no change (0.20), and in devices, mostly of thicker flakes that were calculated as one sheet, it was 0.34 eV off against 0.42, a gain that rests on one laboratory's series, with only 5 of 14 large calculated changes measured at half their size or more. One more measured contact gave no result, as its relaxation didn't settle. A later comparison, with one spectrum each of MoSSe, WSSe, PtTe₂, phosphorene, arsenene and PbI₂ (such as that of Sakano et al.), was worse: their hole barriers were 0.38 eV off (0.73 for phosphorene), and a change of channel 0.41 eV, against 0.73 for predicting none. Beyond those, only the dichalcogenides of Mo and W, PtSe₂, InSe and GaSe were compared. The other properties, the metallic compounds and most of the other contacts weren't.", "properties": {"electron barrier": {"bar": "missed, with an error of 0.23 eV in a change of contact in spectra, against 0.20 for predicting no change, though it met the bar in devices and, over all the spectra, for a change of channel", "least_change_taken_as_resolved": "0.45 eV"}, "hole barrier": {"bar": "missed, with an error of 0.23 eV in a change of contact in spectra, against 0.20 for predicting no change, though it met the bar in devices and, over all the spectra, for a change of channel", "least_change_taken_as_resolved": "0.45 eV"}}, "failed": {"a barrier's change between two contacts, against spectra": "an error in a change of 0.23 eV, against a bar of 0.40 and 0.20 for predicting no change, though it beat that against devices"}}, "limits": "This is an ideal, clean and static contact to an undoped sheet, unlike a metal that is evaporated straight onto one. The free sheet's edges are moved rigidly, which leaves out the contact's screening of the gap and the mixing of their states. Barriers read from transistors can be far lower. Only pure Fe, Co and Ni have spin, and no charge density wave is looked for, though a contact's free top layer can relax into one. The sheet can shift one thin slab's work function by up to about 0.3 eV.", "caution": "Some of these results are doubtful; see the notes after them.", "definitions": "The electron barrier is the sheet's conduction edge less the Fermi level, and the hole barrier the Fermi level less its valence edge. The spacing is between the two facing planes of atoms. The work of separation parts the two without letting either relax.", "free_sheet": {"structure": "pentagonal", "lattice_A": [5.642, 5.847], "ionisation_energy_eV": 5.971, "electron_affinity_eV": 3.726}, "values": {"electron_barrier_eV": 1.223, "hole_barrier_eV": 1.022, "work_function_of_slab_underside_eV": 4.84, "vacuum_level_change_on_adding_sheet_eV": 0.331, "rigid_work_of_separation_J_per_m2": 4.457, "spacing_between_outer_planes_A": 1.712}, "cells": [{"contact_thickness": "8 planes", "contact_strains": [0.0203, -0.005], "area_A2": 197.9, "weight": 0.5, "values": {"electron_barrier_eV": 1.234, "hole_barrier_eV": 1.011, "work_function_of_slab_underside_eV": 4.831, "vacuum_level_change_on_adding_sheet_eV": 0.434, "rigid_work_of_separation_J_per_m2": 4.504, "spacing_between_outer_planes_A": 1.705}, "largest_force_eV_per_A": 0.126, "structure_from_learned_potential": {"cell_A": [[5.642, 11.693, 0.0], [-11.283, 11.693, 0.0], [0.0, 0.0, 26.174]], "symbols": ["Se", "Se", "Pd", "Pd", "Se", "Se", "Se", "Se", "Pd", "Pd", "Se", "Se", "Se", "Se", "Pd", "Pd", "Se", "Se", "Se", "Se", "Pd", "Pd", "Se", "Se", "Se", "Se", "Pd", "Pd", "Se", "Se", "Se", "Se", "Pd", "Pd", "Se", "Se", "Ru", "Ru", "Ru", "Ru", "Ru", "Ru", "Ru", "Ru", "Ru", "Ru", "Ru", "Ru", "Ru", "Ru", "Ru", "Ru", "Ru", "Ru", "Ru", "Ru", "Ru", "Ru", "Ru", "Ru", "Ru", "Ru", "Ru", "Ru", "Ru", "Ru", "Ru", "Ru", "Ru", "Ru", "Ru", "Ru", "Ru", "Ru", "Ru", "Ru", "Ru", "Ru", "Ru", "Ru", "Ru", "Ru", "Ru", "Ru", "Ru", "Ru", "Ru", "Ru", "Ru", "Ru", "Ru", "Ru", "Ru", "Ru", "Ru", "Ru", "Ru", "Ru", "Ru", "Ru", "Ru", "Ru", "Ru", "Ru", "Ru", "Ru", "Ru", "Ru", "Ru", "Ru", "Ru", "Ru", "Ru", "Ru", "Ru", "Ru", "Ru", "Ru", "Ru", "Ru", "Ru", "Ru", "Ru", "Ru", "Ru", "Ru", "Ru", "Ru", "Ru", "Ru", "Ru", "Ru", "Ru", "Ru", "Ru", "Ru", "Ru", "Ru", "Ru", "Ru", "Ru", "Ru", "Ru", "Ru", "Ru", "Ru", "Ru", "Ru", "Ru", "Ru", "Ru", "Ru", "Ru", "Ru", "Ru", "Ru", "Ru", "Ru", "Ru", "Ru", "Ru", "Ru", "Ru", "Ru", "Ru", "Ru", "Ru", "Ru", "Ru", "Ru", "Ru", "Ru"], "positions_A": [[-5.593, 7.081, 18.682], [-5.002, 9.958, 16.763], [-4.742, 7.581, 16.438], [-1.027, 10.978, 17.74], [-2.721, 11.89, 16.033], [-1.86, 8.902, 16.743], [-5.95, 13.482, 17.923], [-3.48, 16.182, 18.078], [-3.772, 14.027, 16.959], [-0.335, 16.802, 17.292], [-2.42, 18.107, 16.866], [-0.76, 14.688, 16.132], [-5.565, 18.743, 16.771], [-5.382, 22.428, 18.696], [-4.952, 21.262, 16.442], [-1.277, 23.516, 16.496], [-3.803, 24.335, 16.086], [-2.461, 21.072, 16.226], [-0.272, 1.408, 18.557], [-0.159, 4.646, 18.196], [1.23, 2.989, 17.186], [6.059, 4.648, 16.312], [1.918, 6.121, 16.049], [3.874, 3.637, 17.034], [0.113, 7.43, 19.124], [0.546, 9.797, 19.174], [1.553, 8.317, 17.378], [4.233, 11.493, 17.02], [1.196, 11.464, 16.148], [3.529, 9.279, 16.191], [-0.381, 13.154, 18.634], [1.676, 15.852, 18.41], [1.664, 13.682, 17.295], [5.08, 18.275, 16.597], [2.645, 17.416, 16.661], [3.671, 14.359, 15.963], [3.004, 12.382, 14.624], [1.959, 8.193, 14.567], [1.041, 4.188, 14.66], [0.042, -0.031, 14.618], [0.343, 13.127, 14.585], [-0.703, 8.859, 14.644], [-1.695, 4.823, 14.69], [-1.335, 17.864, 14.668], [-2.335, 13.799, 14.551], [-3.363, 9.616, 14.865], [-4.316, 5.52, 14.614], [-3.995, 18.509, 14.861], [-4.971, 14.378, 14.536], [-5.964, 10.251, 14.56], [-6.603, 19.329, 14.668], [-7.568, 15.131, 14.631], [-8.608, 10.983, 14.515], [3.808, 9.983, 13.824], [-8.395, 17.528, 13.8], [-9.428, 13.451, 13.822], [-4.816, 20.959, 13.775], [1.126, 10.646, 13.828], [0.109, 6.524, 13.814], [-0.77, 2.414, 13.83], [-0.489, 15.52, 13.802], [-1.508, 11.312, 13.842], [-2.517, 7.231, 13.82], [2.168, 14.801, 13.836], [-3.198, 16.204, 13.859], [-4.158, 12.01, 13.835], [-5.138, 7.887, 13.814], [-5.792, 16.866, 13.801], [-6.761, 12.722, 13.83], [-7.831, 8.537, 13.869], [4.314, 12.037, 12.306], [3.319, 7.91, 12.306], [-8.96, 15.476, 12.306], [-9.956, 11.349, 12.306], [1.659, 12.725, 12.306], [0.664, 8.598, 12.306], [-0.332, 4.471, 12.306], [-5.642, 5.847, 12.306], [-0.996, 13.413, 12.306], [-1.991, 9.286, 12.306], [-2.987, 5.159, 12.306], [-2.655, 18.228, 12.306], [-3.65, 14.1, 12.306], [-4.646, 9.974, 12.306], [-5.31, 18.915, 12.306], [-6.305, 14.788, 12.306], [-7.301, 10.661, 12.306], [-6.139, 21.323, 11.555], [-7.135, 17.196, 11.555], [-8.13, 13.069, 11.555], [-3.484, 20.635, 11.555], [2.489, 10.317, 11.555], [1.493, 6.19, 11.555], [0.498, 2.064, 11.555], [0.83, 15.132, 11.555], [-0.166, 11.005, 11.555], [-1.162, 6.878, 11.555], [-2.157, 2.751, 11.555], [-1.825, 15.82, 11.555], [-2.821, 11.693, 11.555], [-3.816, 7.566, 11.555], [-4.48, 16.508, 11.555], [-5.476, 12.381, 11.555], [-6.471, 8.254, 11.555], [-11.283, 11.693, 9.954], [-6.637, 19.259, 9.954], [-7.633, 15.132, 9.954], [-8.628, 11.005, 9.954], [2.987, 12.381, 9.954], [1.991, 8.254, 9.954], [0.996, 4.127, 9.954], [-4.314, 5.503, 9.954], [0.332, 13.069, 9.954], [-0.664, 8.942, 9.954], [-1.659, 4.815, 9.954], [-1.327, 17.884, 9.954], [-2.323, 13.757, 9.954], [-3.319, 9.63, 9.954], [-3.982, 18.571, 9.954], [-4.978, 14.444, 9.954], [-5.973, 10.317, 9.954], [-4.812, 20.979, 9.181], [-5.808, 16.852, 9.181], [-6.803, 12.725, 9.181], [-7.799, 8.598, 9.181], [3.816, 9.974, 9.181], [-8.462, 17.54, 9.181], [-9.458, 13.413, 9.181], [2.157, 14.788, 9.181], [1.162, 10.661, 9.181], [0.166, 6.534, 9.181], [-0.83, 2.407, 9.181], [-0.498, 15.476, 9.181], [-1.493, 11.349, 9.181], [-2.489, 7.222, 9.181], [-3.153, 16.164, 9.181], [-4.148, 12.037, 9.181], [-5.144, 7.91, 9.181], [-9.956, 11.349, 7.657], [-5.31, 18.915, 7.657], [-6.305, 14.788, 7.657], [-7.301, 10.661, 7.657], [4.314, 12.037, 7.657], [3.319, 7.91, 7.657], [-8.96, 15.476, 7.657], [-2.987, 5.159, 7.657], [1.659, 12.725, 7.657], [0.664, 8.598, 7.657], [-0.332, 4.471, 7.657], [-5.642, 5.847, 7.657], [-0.996, 13.413, 7.657], [-1.991, 9.286, 7.657], [-2.655, 18.228, 7.657], [-3.65, 14.1, 7.657], [-4.646, 9.974, 7.657], [-3.484, 20.635, 7.0], [-4.48, 16.508, 7.0], [-5.476, 12.381, 7.0], [-6.471, 8.254, 7.0], [-6.139, 21.323, 7.0], [-7.135, 17.196, 7.0], [-8.13, 13.069, 7.0], [-2.157, 2.751, 7.0], [2.489, 10.317, 7.0], [1.493, 6.19, 7.0], [0.498, 2.064, 7.0], [0.83, 15.132, 7.0], [-0.166, 11.005, 7.0], [-1.162, 6.878, 7.0], [-1.825, 15.82, 7.0], [-2.821, 11.693, 7.0], [-3.816, 7.566, 7.0]]}, "structure_after_dft": {"cell_A": [[5.642, 11.693, 0.0], [-11.283, 11.693, 0.0], [0.0, 0.0, 26.174]], "symbols": ["Se", "Se", "Pd", "Pd", "Se", "Se", "Se", "Se", "Pd", "Pd", "Se", "Se", "Se", "Se", "Pd", "Pd", "Se", "Se", "Se", "Se", "Pd", "Pd", "Se", "Se", "Se", "Se", "Pd", "Pd", "Se", "Se", "Se", "Se", "Pd", "Pd", "Se", "Se", "Ru", "Ru", "Ru", "Ru", "Ru", "Ru", "Ru", "Ru", "Ru", "Ru", "Ru", "Ru", "Ru", "Ru", "Ru", "Ru", "Ru", "Ru", "Ru", "Ru", "Ru", "Ru", "Ru", "Ru", "Ru", "Ru", "Ru", "Ru", "Ru", "Ru", "Ru", "Ru", "Ru", "Ru", "Ru", "Ru", "Ru", "Ru", "Ru", "Ru", "Ru", "Ru", "Ru", "Ru", "Ru", "Ru", "Ru", "Ru", "Ru", "Ru", "Ru", "Ru", "Ru", "Ru", "Ru", "Ru", "Ru", "Ru", "Ru", "Ru", "Ru", "Ru", "Ru", "Ru", "Ru", "Ru", "Ru", "Ru", "Ru", "Ru", "Ru", "Ru", "Ru", "Ru", "Ru", "Ru", "Ru", "Ru", "Ru", "Ru", "Ru", "Ru", "Ru", "Ru", "Ru", "Ru", "Ru", "Ru", "Ru", "Ru", "Ru", "Ru", "Ru", "Ru", "Ru", "Ru", "Ru", "Ru", "Ru", "Ru", "Ru", "Ru", "Ru", "Ru", "Ru", "Ru", "Ru", "Ru", "Ru", "Ru", "Ru", "Ru", "Ru", "Ru", "Ru", "Ru", "Ru", "Ru", "Ru", "Ru", "Ru", "Ru", "Ru", "Ru", "Ru", "Ru", "Ru", "Ru", "Ru", "Ru", "Ru", "Ru", "Ru", "Ru", "Ru", "Ru"], "positions_A": [[-5.401, 6.982, 18.522], [-5.146, 9.904, 16.702], [-4.497, 7.577, 16.339], [-0.941, 11.209, 17.913], [-2.499, 11.794, 16.029], [-1.771, 9.047, 16.82], [-5.583, 13.548, 18.282], [-3.693, 16.009, 18.05], [-3.46, 13.865, 17.035], [-0.222, 16.721, 17.136], [-2.507, 17.84, 16.72], [-0.745, 14.582, 16.137], [-5.775, 17.949, 16.284], [-5.685, 22.497, 18.671], [-5.358, 21.302, 16.388], [-0.067, 24.099, 16.151], [-4.076, 24.294, 16.116], [-2.979, 20.772, 16.084], [-0.922, 1.362, 18.685], [-0.358, 4.916, 18.217], [0.313, 2.907, 17.005], [5.447, 3.871, 16.832], [1.739, 6.176, 15.954], [2.84, 3.621, 16.819], [0.428, 7.636, 19.04], [0.676, 9.968, 19.391], [0.867, 9.052, 17.012], [3.798, 11.38, 17.049], [1.286, 11.528, 16.176], [3.465, 9.011, 16.358], [0.252, 13.053, 19.31], [0.825, 15.386, 18.976], [2.21, 13.648, 17.902], [4.881, 18.364, 16.458], [2.594, 17.284, 16.687], [3.486, 14.429, 15.906], [2.989, 12.406, 14.565], [1.956, 8.23, 14.562], [1.012, 4.165, 14.648], [-0.009, -0.064, 14.573], [0.337, 13.077, 14.551], [-0.715, 8.874, 14.636], [-1.693, 4.847, 14.629], [-1.308, 17.865, 14.646], [-2.347, 13.761, 14.521], [-3.372, 9.677, 14.835], [-4.333, 5.505, 14.613], [-3.964, 18.582, 14.761], [-4.94, 14.455, 14.536], [-5.982, 10.337, 14.521], [-6.656, 19.343, 14.572], [-7.616, 15.108, 14.65], [-8.594, 11.016, 14.582], [3.771, 9.986, 13.832], [-8.446, 17.522, 13.794], [-9.456, 13.425, 13.826], [-4.806, 20.987, 13.775], [1.138, 10.649, 13.826], [0.13, 6.522, 13.8], [-0.8, 2.418, 13.806], [-0.495, 15.497, 13.818], [-1.501, 11.313, 13.813], [-2.533, 7.248, 13.841], [2.155, 14.807, 13.801], [-3.178, 16.186, 13.814], [-4.19, 12.05, 13.817], [-5.144, 7.886, 13.795], [-5.808, 16.857, 13.897], [-6.788, 12.726, 13.793], [-7.794, 8.59, 13.829], [4.314, 12.037, 12.3], [3.319, 7.91, 12.3], [-8.96, 15.476, 12.3], [-9.956, 11.349, 12.3], [1.659, 12.725, 12.3], [0.664, 8.598, 12.3], [-0.332, 4.471, 12.3], [-5.642, 5.847, 12.3], [-0.996, 13.413, 12.3], [-1.991, 9.286, 12.3], [-2.987, 5.159, 12.3], [-2.655, 18.228, 12.3], [-3.65, 14.1, 12.3], [-4.646, 9.974, 12.3], [-5.31, 18.915, 12.3], [-6.305, 14.788, 12.3], [-7.301, 10.661, 12.3], [-6.139, 21.323, 11.552], [-7.135, 17.196, 11.552], [-8.13, 13.069, 11.552], [-3.484, 20.635, 11.552], [2.489, 10.317, 11.552], [1.493, 6.19, 11.552], [0.498, 2.064, 11.552], [0.83, 15.132, 11.552], [-0.166, 11.005, 11.552], [-1.162, 6.878, 11.552], [-2.157, 2.751, 11.552], [-1.825, 15.82, 11.552], [-2.821, 11.693, 11.552], [-3.816, 7.566, 11.552], [-4.48, 16.508, 11.552], [-5.476, 12.381, 11.552], [-6.471, 8.254, 11.552], [-11.283, 11.693, 9.953], [-6.637, 19.259, 9.953], [-7.633, 15.132, 9.953], [-8.628, 11.005, 9.953], [2.987, 12.381, 9.953], [1.991, 8.254, 9.953], [0.996, 4.127, 9.953], [-4.314, 5.503, 9.953], [0.332, 13.069, 9.953], [-0.664, 8.942, 9.953], [-1.659, 4.815, 9.953], [-1.327, 17.884, 9.953], [-2.323, 13.757, 9.953], [-3.319, 9.63, 9.953], [-3.982, 18.571, 9.953], [-4.978, 14.444, 9.953], [-5.973, 10.317, 9.953], [-4.812, 20.979, 9.18], [-5.808, 16.852, 9.18], [-6.803, 12.725, 9.18], [-7.799, 8.598, 9.18], [3.816, 9.974, 9.18], [-8.462, 17.54, 9.18], [-9.458, 13.413, 9.18], [2.157, 14.788, 9.18], [1.162, 10.661, 9.18], [0.166, 6.534, 9.18], [-0.83, 2.407, 9.18], [-0.498, 15.476, 9.18], [-1.493, 11.349, 9.18], [-2.489, 7.222, 9.18], [-3.153, 16.164, 9.18], [-4.148, 12.037, 9.18], [-5.144, 7.91, 9.18], [-9.956, 11.349, 7.65], [-5.31, 18.915, 7.65], [-6.305, 14.788, 7.65], [-7.301, 10.661, 7.65], [4.314, 12.037, 7.65], [3.319, 7.91, 7.65], [-8.96, 15.476, 7.65], [-2.987, 5.159, 7.65], [1.659, 12.725, 7.65], [0.664, 8.598, 7.65], [-0.332, 4.471, 7.65], [-5.642, 5.847, 7.65], [-0.996, 13.413, 7.65], [-1.991, 9.286, 7.65], [-2.655, 18.228, 7.65], [-3.65, 14.1, 7.65], [-4.646, 9.974, 7.65], [-3.484, 20.635, 6.988], [-4.48, 16.508, 6.988], [-5.476, 12.381, 6.988], [-6.471, 8.254, 6.988], [-6.139, 21.323, 6.988], [-7.135, 17.196, 6.988], [-8.13, 13.069, 6.988], [-2.157, 2.751, 6.988], [2.489, 10.317, 6.988], [1.493, 6.19, 6.988], [0.498, 2.064, 6.988], [0.83, 15.132, 6.988], [-0.166, 11.005, 6.988], [-1.162, 6.878, 6.988], [-1.825, 15.82, 6.988], [-2.821, 11.693, 6.988], [-3.816, 7.566, 6.988]]}}, {"contact_thickness": "10 planes", "contact_strains": [0.0203, -0.005], "area_A2": 197.9, "weight": 0.5, "values": {"electron_barrier_eV": 1.212, "hole_barrier_eV": 1.033, "work_function_of_slab_underside_eV": 4.85, "vacuum_level_change_on_adding_sheet_eV": 0.229, "rigid_work_of_separation_J_per_m2": 4.409, "spacing_between_outer_planes_A": 1.719}, "largest_force_eV_per_A": 0.066, "structure_from_learned_potential": {"cell_A": [[5.642, 11.693, 0.0], [-11.283, 11.693, 0.0], [0.0, 0.0, 28.585]], "symbols": ["Se", "Se", "Pd", "Pd", "Se", "Se", "Se", "Se", "Pd", "Pd", "Se", "Se", "Se", "Se", "Pd", "Pd", "Se", "Se", "Se", "Se", "Pd", "Pd", "Se", "Se", "Se", "Se", "Pd", "Pd", "Se", "Se", "Se", "Se", "Pd", "Pd", "Se", "Se", "Ru", "Ru", "Ru", "Ru", "Ru", "Ru", "Ru", "Ru", "Ru", "Ru", "Ru", "Ru", "Ru", "Ru", "Ru", "Ru", "Ru", "Ru", "Ru", "Ru", "Ru", "Ru", "Ru", "Ru", "Ru", "Ru", "Ru", "Ru", "Ru", "Ru", "Ru", "Ru", "Ru", "Ru", "Ru", "Ru", "Ru", "Ru", "Ru", "Ru", "Ru", "Ru", "Ru", "Ru", "Ru", "Ru", "Ru", "Ru", "Ru", "Ru", "Ru", "Ru", "Ru", "Ru", "Ru", "Ru", "Ru", "Ru", "Ru", "Ru", "Ru", "Ru", "Ru", "Ru", "Ru", "Ru", "Ru", "Ru", "Ru", "Ru", "Ru", "Ru", "Ru", "Ru", "Ru", "Ru", "Ru", "Ru", "Ru", "Ru", "Ru", "Ru", "Ru", "Ru", "Ru", "Ru", "Ru", "Ru", "Ru", "Ru", "Ru", "Ru", "Ru", "Ru", "Ru", "Ru", "Ru", "Ru", "Ru", "Ru", "Ru", "Ru", "Ru", "Ru", "Ru", "Ru", "Ru", "Ru", "Ru", "Ru", "Ru", "Ru", "Ru", "Ru", "Ru", "Ru", "Ru", "Ru", "Ru", "Ru", "Ru", "Ru", "Ru", "Ru", "Ru", "Ru", "Ru", "Ru", "Ru", "Ru", "Ru", "Ru", "Ru", "Ru", "Ru", "Ru", "Ru", "Ru", "Ru", "Ru", "Ru", "Ru", "Ru", "Ru", "Ru", "Ru", "Ru", "Ru", "Ru", "Ru", "Ru", "Ru", "Ru", "Ru", "Ru", "Ru", "Ru", "Ru", "Ru", "Ru", "Ru", "Ru", "Ru", "Ru", "Ru", "Ru", "Ru", "Ru", "Ru", "Ru"], "positions_A": [[-5.825, 17.707, 21.585], [-5.383, 20.015, 21.564], [-4.472, 18.53, 19.728], [-1.832, 21.731, 19.362], [-4.842, 21.748, 18.435], [-2.544, 19.582, 18.478], [-6.41, 23.395, 20.93], [-4.154, 26.075, 20.677], [-4.342, 23.904, 19.571], [-0.655, 28.096, 18.971], [-3.126, 27.607, 19.022], [-2.225, 24.605, 18.31], [-6.502, 28.484, 19.231], [-5.263, 31.943, 19.071], [-4.472, 29.681, 18.775], [-1.416, 32.857, 20.186], [-2.96, 33.73, 18.374], [-2.102, 30.76, 19.088], [-1.261, 12.111, 20.847], [0.244, 13.818, 20.957], [1.09, 12.043, 19.352], [5.466, 14.385, 18.705], [2.128, 15.528, 18.439], [3.424, 13.121, 19.489], [-0.577, 17.396, 19.358], [-0.092, 20.873, 20.94], [0.654, 19.488, 18.704], [4.339, 22.701, 18.65], [1.417, 22.918, 18.412], [3.135, 19.512, 18.497], [-0.673, 23.155, 21.076], [-0.497, 26.51, 20.926], [0.651, 24.799, 19.73], [5.396, 26.675, 18.726], [1.655, 28.117, 18.414], [2.888, 25.787, 19.322], [3.019, 12.381, 17.07], [1.987, 8.313, 17.12], [1.033, 4.176, 16.922], [0.028, 0.08, 16.915], [0.26, 13.051, 16.934], [-0.678, 8.933, 16.943], [-1.612, 4.734, 16.994], [-1.262, 17.967, 17.077], [-2.282, 13.762, 16.995], [-3.284, 9.576, 16.938], [-4.354, 5.565, 16.976], [-4.039, 18.512, 16.894], [-4.95, 14.504, 17.02], [-5.954, 10.257, 16.967], [-6.666, 19.192, 16.938], [-7.665, 15.071, 16.98], [-8.616, 10.982, 16.966], [3.83, 9.974, 16.159], [-8.474, 17.554, 16.161], [-9.469, 13.417, 16.174], [-4.853, 20.964, 16.133], [1.133, 10.695, 16.182], [0.197, 6.528, 16.155], [-0.823, 2.408, 16.139], [-0.512, 15.489, 16.139], [-1.48, 11.354, 16.094], [-2.471, 7.172, 16.15], [2.14, 14.766, 16.155], [-3.092, 16.153, 16.151], [-4.126, 12.055, 16.163], [-5.168, 7.92, 16.089], [-5.872, 16.84, 16.169], [-6.749, 12.716, 16.144], [-7.811, 8.601, 16.149], [4.314, 12.037, 14.649], [3.319, 7.91, 14.649], [-8.96, 15.476, 14.649], [-9.956, 11.349, 14.649], [1.659, 12.725, 14.649], [0.664, 8.598, 14.649], [-0.332, 4.471, 14.649], [-5.642, 5.847, 14.649], [-0.996, 13.413, 14.649], [-1.991, 9.286, 14.649], [-2.987, 5.159, 14.649], [-2.655, 18.228, 14.649], [-3.65, 14.1, 14.649], [-4.646, 9.974, 14.649], [-5.31, 18.915, 14.649], [-6.305, 14.788, 14.649], [-7.301, 10.661, 14.649], [-6.139, 21.323, 13.878], [-7.135, 17.196, 13.878], [-8.13, 13.069, 13.878], [-3.484, 20.635, 13.878], [2.489, 10.317, 13.878], [1.493, 6.19, 13.878], [0.498, 2.064, 13.878], [0.83, 15.132, 13.878], [-0.166, 11.005, 13.878], [-1.162, 6.878, 13.878], [-2.157, 2.751, 13.878], [-1.825, 15.82, 13.878], [-2.821, 11.693, 13.878], [-3.816, 7.566, 13.878], [-4.48, 16.508, 13.878], [-5.476, 12.381, 13.878], [-6.471, 8.254, 13.878], [-11.283, 11.693, 12.303], [-6.637, 19.259, 12.303], [-7.633, 15.132, 12.303], [-8.628, 11.005, 12.303], [2.987, 12.381, 12.303], [1.991, 8.254, 12.303], [0.996, 4.127, 12.303], [-4.314, 5.503, 12.303], [0.332, 13.069, 12.303], [-0.664, 8.942, 12.303], [-1.659, 4.815, 12.303], [-1.327, 17.884, 12.303], [-2.323, 13.757, 12.303], [-3.319, 9.63, 12.303], [-3.982, 18.571, 12.303], [-4.978, 14.444, 12.303], [-5.973, 10.317, 12.303], [-4.812, 20.979, 11.538], [-5.808, 16.852, 11.538], [-6.803, 12.725, 11.538], [-7.799, 8.598, 11.538], [3.816, 9.974, 11.538], [-8.462, 17.54, 11.538], [-9.458, 13.413, 11.538], [2.157, 14.788, 11.538], [1.162, 10.661, 11.538], [0.166, 6.534, 11.538], [-0.83, 2.407, 11.538], [-0.498, 15.476, 11.538], [-1.493, 11.349, 11.538], [-2.489, 7.222, 11.538], [-3.153, 16.164, 11.538], [-4.148, 12.037, 11.538], [-5.144, 7.91, 11.538], [-9.956, 11.349, 9.952], [-5.31, 18.915, 9.952], [-6.305, 14.788, 9.952], [-7.301, 10.661, 9.952], [4.314, 12.037, 9.952], [3.319, 7.91, 9.952], [-8.96, 15.476, 9.952], [-2.987, 5.159, 9.952], [1.659, 12.725, 9.952], [0.664, 8.598, 9.952], [-0.332, 4.471, 9.952], [-5.642, 5.847, 9.952], [-0.996, 13.413, 9.952], [-1.991, 9.286, 9.952], [-2.655, 18.228, 9.952], [-3.65, 14.1, 9.952], [-4.646, 9.974, 9.952], [-3.484, 20.635, 9.185], [-4.48, 16.508, 9.185], [-5.476, 12.381, 9.185], [-6.471, 8.254, 9.185], [-6.139, 21.323, 9.185], [-7.135, 17.196, 9.185], [-8.13, 13.069, 9.185], [-2.157, 2.751, 9.185], [2.489, 10.317, 9.185], [1.493, 6.19, 9.185], [0.498, 2.064, 9.185], [0.83, 15.132, 9.185], [-0.166, 11.005, 9.185], [-1.162, 6.878, 9.185], [-1.825, 15.82, 9.185], [-2.821, 11.693, 9.185], [-3.816, 7.566, 9.185], [-8.628, 11.005, 7.656], [-3.982, 18.571, 7.656], [-4.978, 14.444, 7.656], [-5.973, 10.317, 7.656], [-11.283, 11.693, 7.656], [-6.637, 19.259, 7.656], [-7.633, 15.132, 7.656], [-1.659, 4.815, 7.656], [2.987, 12.381, 7.656], [1.991, 8.254, 7.656], [0.996, 4.127, 7.656], [-4.314, 5.503, 7.656], [0.332, 13.069, 7.656], [-0.664, 8.942, 7.656], [-1.327, 17.884, 7.656], [-2.323, 13.757, 7.656], [-3.319, 9.63, 7.656], [-7.799, 8.598, 7.0], [-3.153, 16.164, 7.0], [-4.148, 12.037, 7.0], [-5.144, 7.91, 7.0], [-4.812, 20.979, 7.0], [-5.808, 16.852, 7.0], [-6.803, 12.725, 7.0], [-0.83, 2.407, 7.0], [3.816, 9.974, 7.0], [-8.462, 17.54, 7.0], [-9.458, 13.413, 7.0], [2.157, 14.788, 7.0], [1.162, 10.661, 7.0], [0.166, 6.534, 7.0], [-0.498, 15.476, 7.0], [-1.493, 11.349, 7.0], [-2.489, 7.222, 7.0]]}, "structure_after_dft": {"cell_A": [[5.642, 11.693, 0.0], [-11.283, 11.693, 0.0], [0.0, 0.0, 28.585]], "symbols": ["Se", "Se", "Pd", "Pd", "Se", "Se", "Se", "Se", "Pd", "Pd", "Se", "Se", "Se", "Se", "Pd", "Pd", "Se", "Se", "Se", "Se", "Pd", "Pd", "Se", "Se", "Se", "Se", "Pd", "Pd", "Se", "Se", "Se", "Se", "Pd", "Pd", "Se", "Se", "Ru", "Ru", "Ru", "Ru", "Ru", "Ru", "Ru", "Ru", "Ru", "Ru", "Ru", "Ru", "Ru", "Ru", "Ru", "Ru", "Ru", "Ru", "Ru", "Ru", "Ru", "Ru", "Ru", "Ru", "Ru", "Ru", "Ru", "Ru", "Ru", "Ru", "Ru", "Ru", "Ru", "Ru", "Ru", "Ru", "Ru", "Ru", "Ru", "Ru", "Ru", "Ru", "Ru", "Ru", "Ru", "Ru", "Ru", "Ru", "Ru", "Ru", "Ru", "Ru", "Ru", "Ru", "Ru", "Ru", "Ru", "Ru", "Ru", "Ru", "Ru", "Ru", "Ru", "Ru", "Ru", "Ru", "Ru", "Ru", "Ru", "Ru", "Ru", "Ru", "Ru", "Ru", "Ru", "Ru", "Ru", "Ru", "Ru", "Ru", "Ru", "Ru", "Ru", "Ru", "Ru", "Ru", "Ru", "Ru", "Ru", "Ru", "Ru", "Ru", "Ru", "Ru", "Ru", "Ru", "Ru", "Ru", "Ru", "Ru", "Ru", "Ru", "Ru", "Ru", "Ru", "Ru", "Ru", "Ru", "Ru", "Ru", "Ru", "Ru", "Ru", "Ru", "Ru", "Ru", "Ru", "Ru", "Ru", "Ru", "Ru", "Ru", "Ru", "Ru", "Ru", "Ru", "Ru", "Ru", "Ru", "Ru", "Ru", "Ru", "Ru", "Ru", "Ru", "Ru", "Ru", "Ru", "Ru", "Ru", "Ru", "Ru", "Ru", "Ru", "Ru", "Ru", "Ru", "Ru", "Ru", "Ru", "Ru", "Ru", "Ru", "Ru", "Ru", "Ru", "Ru", "Ru", "Ru", "Ru", "Ru", "Ru", "Ru", "Ru", "Ru", "Ru", "Ru", "Ru", "Ru", "Ru"], "positions_A": [[-5.592, 17.888, 21.695], [-5.364, 20.238, 21.625], [-5.057, 18.935, 19.516], [-2.168, 21.778, 19.441], [-4.777, 21.773, 18.468], [-2.578, 19.498, 18.641], [-6.297, 23.4, 20.893], [-4.225, 26.168, 20.588], [-4.284, 24.029, 19.44], [-0.766, 28.353, 18.781], [-3.226, 27.778, 18.981], [-2.105, 24.726, 18.292], [-6.618, 28.625, 19.29], [-6.052, 31.861, 19.196], [-4.616, 29.873, 18.715], [-1.432, 32.904, 20.13], [-3.049, 33.634, 18.331], [-2.174, 30.78, 19.105], [-1.736, 11.882, 20.7], [0.006, 13.398, 21.032], [1.273, 12.31, 19.307], [5.338, 14.594, 18.692], [2.051, 15.4, 18.441], [3.577, 13.088, 19.452], [-0.355, 17.215, 19.043], [-0.388, 21.123, 21.083], [-0.076, 19.934, 18.782], [4.767, 22.62, 18.628], [1.196, 22.916, 18.448], [2.277, 19.22, 18.403], [-1.118, 23.37, 21.117], [-0.466, 26.91, 20.786], [0.278, 24.911, 19.592], [5.208, 26.401, 18.835], [1.652, 28.186, 18.378], [2.67, 25.622, 19.198], [3.031, 12.366, 17.056], [2.014, 8.252, 16.917], [1.024, 4.194, 16.89], [0.019, 0.076, 16.909], [0.25, 13.035, 16.914], [-0.64, 8.943, 16.885], [-1.624, 4.739, 17.021], [-1.32, 17.986, 16.987], [-2.291, 13.742, 16.961], [-3.294, 9.614, 16.961], [-4.354, 5.546, 17.059], [-4.023, 18.54, 16.916], [-4.936, 14.514, 17.037], [-5.989, 10.252, 16.917], [-6.654, 19.18, 16.991], [-7.698, 15.118, 16.942], [-8.643, 11.063, 16.944], [3.834, 9.978, 16.154], [-8.453, 17.554, 16.133], [-9.487, 13.425, 16.146], [-4.844, 20.966, 16.14], [1.153, 10.671, 16.157], [0.157, 6.53, 16.141], [-0.825, 2.404, 16.129], [-0.533, 15.46, 16.172], [-1.487, 11.343, 16.115], [-2.482, 7.203, 16.148], [2.143, 14.772, 16.143], [-3.109, 16.158, 16.133], [-4.154, 12.053, 16.173], [-5.153, 7.927, 16.122], [-5.844, 16.844, 16.118], [-6.765, 12.734, 16.113], [-7.843, 8.611, 16.156], [4.314, 12.037, 14.65], [3.319, 7.91, 14.65], [-8.96, 15.476, 14.65], [-9.956, 11.349, 14.65], [1.659, 12.725, 14.65], [0.664, 8.598, 14.65], [-0.332, 4.471, 14.65], [-5.642, 5.847, 14.65], [-0.996, 13.413, 14.65], [-1.991, 9.286, 14.65], [-2.987, 5.159, 14.65], [-2.655, 18.228, 14.65], [-3.65, 14.1, 14.65], [-4.646, 9.974, 14.65], [-5.31, 18.915, 14.65], [-6.305, 14.788, 14.65], [-7.301, 10.661, 14.65], [-6.139, 21.323, 13.881], [-7.135, 17.196, 13.881], [-8.13, 13.069, 13.881], [-3.484, 20.635, 13.881], [2.489, 10.317, 13.881], [1.493, 6.19, 13.881], [0.498, 2.064, 13.881], [0.83, 15.132, 13.881], [-0.166, 11.005, 13.881], [-1.162, 6.878, 13.881], [-2.157, 2.751, 13.881], [-1.825, 15.82, 13.881], [-2.821, 11.693, 13.881], [-3.816, 7.566, 13.881], [-4.48, 16.508, 13.881], [-5.476, 12.381, 13.881], [-6.471, 8.254, 13.881], [-11.283, 11.693, 12.314], [-6.637, 19.259, 12.314], [-7.633, 15.132, 12.314], [-8.628, 11.005, 12.314], [2.987, 12.381, 12.314], [1.991, 8.254, 12.314], [0.996, 4.127, 12.314], [-4.314, 5.503, 12.314], [0.332, 13.069, 12.314], [-0.664, 8.942, 12.314], [-1.659, 4.815, 12.314], [-1.327, 17.884, 12.314], [-2.323, 13.757, 12.314], [-3.319, 9.63, 12.314], [-3.982, 18.571, 12.314], [-4.978, 14.444, 12.314], [-5.973, 10.317, 12.314], [-4.812, 20.979, 11.545], [-5.808, 16.852, 11.545], [-6.803, 12.725, 11.545], [-7.799, 8.598, 11.545], [3.816, 9.974, 11.545], [-8.462, 17.54, 11.545], [-9.458, 13.413, 11.545], [2.157, 14.788, 11.545], [1.162, 10.661, 11.545], [0.166, 6.534, 11.545], [-0.83, 2.407, 11.545], [-0.498, 15.476, 11.545], [-1.493, 11.349, 11.545], [-2.489, 7.222, 11.545], [-3.153, 16.164, 11.545], [-4.148, 12.037, 11.545], [-5.144, 7.91, 11.545], [-9.956, 11.349, 9.97], [-5.31, 18.915, 9.97], [-6.305, 14.788, 9.97], [-7.301, 10.661, 9.97], [4.314, 12.037, 9.97], [3.319, 7.91, 9.97], [-8.96, 15.476, 9.97], [-2.987, 5.159, 9.97], [1.659, 12.725, 9.97], [0.664, 8.598, 9.97], [-0.332, 4.471, 9.97], [-5.642, 5.847, 9.97], [-0.996, 13.413, 9.97], [-1.991, 9.286, 9.97], [-2.655, 18.228, 9.97], [-3.65, 14.1, 9.97], [-4.646, 9.974, 9.97], [-3.484, 20.635, 9.205], [-4.48, 16.508, 9.205], [-5.476, 12.381, 9.205], [-6.471, 8.254, 9.205], [-6.139, 21.323, 9.205], [-7.135, 17.196, 9.205], [-8.13, 13.069, 9.205], [-2.157, 2.751, 9.205], [2.489, 10.317, 9.205], [1.493, 6.19, 9.205], [0.498, 2.064, 9.205], [0.83, 15.132, 9.205], [-0.166, 11.005, 9.205], [-1.162, 6.878, 9.205], [-1.825, 15.82, 9.205], [-2.821, 11.693, 9.205], [-3.816, 7.566, 9.205], [-8.628, 11.005, 7.672], [-3.982, 18.571, 7.672], [-4.978, 14.444, 7.672], [-5.973, 10.317, 7.672], [-11.283, 11.693, 7.672], [-6.637, 19.259, 7.672], [-7.633, 15.132, 7.672], [-1.659, 4.815, 7.672], [2.987, 12.381, 7.672], [1.991, 8.254, 7.672], [0.996, 4.127, 7.672], [-4.314, 5.503, 7.672], [0.332, 13.069, 7.672], [-0.664, 8.942, 7.672], [-1.327, 17.884, 7.672], [-2.323, 13.757, 7.672], [-3.319, 9.63, 7.672], [-7.799, 8.598, 6.998], [-3.153, 16.164, 6.998], [-4.148, 12.037, 6.998], [-5.144, 7.91, 6.998], [-4.812, 20.979, 6.998], [-5.808, 16.852, 6.998], [-6.803, 12.725, 6.998], [-0.83, 2.407, 6.998], [3.816, 9.974, 6.998], [-8.462, 17.54, 6.998], [-9.458, 13.413, 6.998], [2.157, 14.788, 6.998], [1.162, 10.661, 6.998], [0.166, 6.534, 6.998], [-0.498, 15.476, 6.998], [-1.493, 11.349, 6.998], [-2.489, 7.222, 6.998]]}}], "notes_on_the_results": {"notes": ["in the first cell, the atoms of the sheet's lowest plane lie from 1.29 to 2.21 Å over the contact's top plane, and the barriers are means over places that differ by up to 0.27 eV", "in the second cell, the atoms of the sheet's lowest plane lie from 1.33 to 2.49 Å over the contact's top plane, and the barriers are means over places that differ by up to 0.34 eV", "a bond in the sheet has changed by over 10%, so the barriers only say where the free sheet's edges would lie"]}, "run_times": ["starting structure from the learned potential PET-MAD, 2 runs (172 to 206 atoms): 292 to 354 s each on 16 vCPUs (AMD EPYC).", "r²SCAN+rVV10 relaxation in our DFT code, 5 runs (172 to 206 atoms): 5,426 to 6,291 s each on 60 vCPUs (AMD EPYC, Intel Xeon).", "r²SCAN+rVV10 single point in our DFT code, 2 runs (172 to 206 atoms): 579 to 1,026 s each on 60 vCPUs (Intel Xeon).", "r²SCAN+rVV10 single points on the whole and its two parts in our DFT code, 2 runs (172 to 206 atoms): 440 to 1,768 s each on 60 vCPUs (AMD EPYC, Intel Xeon)."]}